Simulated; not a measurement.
{"formula": "SrPtSn2Si", "space_group": "I4mm", "property": "band gap", "method": {"name": "HSE06, without phonons or spin–orbit coupling", "program": "dft", "known_error": "In our tests HSE06 closed several narrow gaps, of up to 0.3 eV, and an optical one of 0.75 eV. A zero can also be false where the real crystal has a lower symmetry."}, "notes": ["The remaining notes are on the crystal's structure and ground state.", "r²SCAN puts grey tin, the reference for Sn, about 0.1 eV per atom too far below white tin, the metal (against the real difference in Mehl et al., arXiv:2010.07168). So a metal's formation energy can be about 0.1 eV too high for each Sn atom, as our fit to measured intermetallics also finds, with a wide scatter. That changes its energy above the hull only where elemental Sn is a competing phase."], "values": {"band_gap_eV": 0.0, "band_gap_with_spin_orbit_eV": null}, "structure": {"cell": {"a": 4.674, "c": 10.711}, "sites": [["Sr", "2a", 0, 0, 0], ["Pt", "2a", 0, 0, 0.3702], ["Sn", "4b", 0, 0.5, 0.2431], ["Si", "2a", 0, 0, 0.5867]], "relaxed_in": "r²SCAN", "starting_structure": "a calculated one from the Open Quantum Materials Database"}, "ground_state": {"method": "r²SCAN", "program": "dft", "energy_above_hull_meV_per_atom": 44, "band_gap_eV": 0.0, "band_gap_with_spin_orbit_eV": 0.0, "magnetic_order": "none"}, "notes_on_the_results": {"notes": ["HSE06 with spin–orbit coupling wasn't run, since so plain a metal would have no gap with it either."]}, "run_times": {"this_property": ["HSE06 single point with band energies (5 atoms, 147 k-points, bands at 5 k-points): 18 s on 16 vCPUs (AMD EPYC)."]}}